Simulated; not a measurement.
{"formula": "Tl2Sn2S3", "space_group": "C2/c", "property": "electronic permittivity and Born charges", "method": {"name": "HSE06 perturbation theory, with the ions held, on the structure from r²SCAN+rVV10", "program": "dft", "known_error": "In our tests of HSE06 on 19 crystals without moments, the electronic permittivity was typically 2% from the measured one, and at worst 35% too low."}, "notes": ["The structure's stability wasn't tested in HSE06.", "The values leave out spin–orbit coupling.", "The remaining notes are on the crystal's structure and ground state.", "Without spin–orbit coupling, a narrow gap in r²SCAN+rVV10 of a compound of Sb, Te, Hg or Tl can be too wide as well as too narrow."], "caution": "Some of these results are doubtful; see the notes after them.", "values": {"electronic_permittivity": null, "refractive_index": null, "principal_refractive_indices": null, "birefringence": null, "reflectance_below_the_gap": null, "electronic_polarisability_Å3_per_formula_unit": null, "electronic_permittivity_tensor": null, "born_charges_e": null}, "structure": {"cell": {"a": 14.218, "b": 7.952, "c": 7.044, "beta": 106.02}, "sites": [["Tl", "8f", 0.1181, 0.1061, 0.015], ["Sn", "8f", 0.1202, 0.369, 0.4569], ["S", "4e", 0, 0.5877, 0.25], ["S", "8f", 0.2262, 0.4186, 0.1874]], "relaxed_in": "r²SCAN+rVV10", "starting_structure": "a calculated one from the Materials Project"}, "ground_state": {"method": "r²SCAN+rVV10", "program": "dft", "energy_above_hull_meV_per_atom": 0, "magnetic_order": "none"}, "notes_on_the_results": {"notes": ["Those differ slightly, which adds to the error of any difference between the runs, and can by itself fail a check.", "The numbers that follow are only as calculated, and are too unsure to count as results. The response to a field didn't converge with the k-points of our usual mesh, and no finer one was run.", "Electronic permittivity ε∞, with the ions held: 8.95 along b, and from 9.07 to 10.35 in the plane of a and c, with a mean of 9.46. Well below the gap and above the vibrations, the mean gives a refractive index of 3.075, and the birefringence is 0.224.", "Born charges in e, as means over directions: Tl +2.19 (principal values +1.73, +2.01 and +2.83), Sn +3.00 (principal values +1.82, +2.85 and +4.32), S1 −3.56 (principal values −4.05, −3.73 and −2.88), S2 −3.41 (principal values −4.36, −3.14 and −2.71).", "Where the gap without exact exchange is narrow or closed, as it is here, HSE06's electronic permittivity can be far off."]}, "run_times": {"this_property": ["HSE06 single point (14 atoms, 24 k-points): 20 s on 16 vCPUs (AMD EPYC).", "HSE06 DFPT permittivity and Born charges with their ground state (14 atoms, 24 k-points): 15 min on 32 vCPUs (AMD EPYC).", "r²SCAN DFPT permittivity and Born charges with their ground state (14 atoms, 24 k-points): 1.8 min on 16 vCPUs (AMD EPYC).", "r²SCAN DFPT permittivity and Born charges with their ground state (14 atoms, 72 k-points, 252-point k-mesh for the density and further k-points of its own for the field's response): 2.4 min on 16 vCPUs (AMD EPYC).", "Together these used 9.3 vCPU-hours."]}}